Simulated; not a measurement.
{"formula": "RbSnPS4", "space_group": "P2_1/m", "property": "relaxed structure and formation energy", "method": {"name": "r²SCAN+rVV10", "program": "dft"}, "notes": ["A learned potential took the relaxation's first steps, and DFT finished it. No distortion of lower symmetry was looked for, except any that an order of spins or orbitals brings, so the crystal may be unstable against one.", "The values with spin–orbit coupling rest on a further run, with no atom moved. All the others leave it out.", "The hull is built from a list of measured and predicted phases of these elements, in the same method. Most of those were relaxed by a learned potential and then loosely by DFT, which in a few left the potential's cell as it was.", "A label such as S1 counts that element's sites, in the structure's order.", "The gap in r²SCAN+rVV10 is typically 20 to 30% too narrow, by our tests."], "values": {"formation_energy_eV_per_atom": -0.749, "energy_above_hull_meV_per_atom": 13, "cohesive_energy_eV_per_atom": 3.63, "band_gap_eV": 2.01, "gap_is_direct": false, "least_direct_gap_eV": 2.03, "density_g_per_cm3": 3.37, "volume_Å3_per_atom": 25.56, "magnetic_order": "none", "formation_energy_with_spin_orbit_eV_per_atom": -0.746, "band_gap_with_spin_orbit_eV": 1.98, "least_direct_gap_with_spin_orbit_eV": 2.0, "dimensions_of_bonding": 3, "is_polar": false, "nearest_neighbours_Å": {"P–S": 2.02, "Sn–S": 2.7, "Rb–S": 3.32}, "neighbours": {"Rb": "10 S (8 at 3.32 to 3.45 and 2 at 4.12 Å) [1 more S at 4.48 Å]", "Sn": "4 S (1 at 2.70, 2 at 2.85 and 1 at 2.90 Å) [SnS₄, all to one side, with angles of 70, 73, 94 and 143°; 4 more S at 3.43 to 3.50 Å]", "P": "4 S (1 at 2.02, 2 at 2.04 and 1 at 2.09 Å)", "S1": "1 P at 2.09 Å, 1 Sn at 2.70 Å (P–S–Sn 91°) and 1 Rb at 3.32 Å", "S2": "1 P at 2.02 Å, 1 Sn at 2.90 Å (P–S–Sn 87°) and 3 Rb (2 at 3.43 and 1 at 3.45 Å)", "S3": "1 P at 2.04 Å, 1 Sn at 2.85 Å (P–S–Sn 101°) and 3 Rb (1 at 3.43, 1 at 3.45 and 1 at 4.12 Å)"}, "shortest_distances_of_other_pairs_Å": {"Rb–P": 3.89}, "lowest_mixture_of_other_formulas": [{"formula": "Rb4Sn(P2S6)2", "space_group": "C2/c", "share_of_atoms": 0.75, "formation_energy_eV_per_atom": -0.83, "structure_is_by_analogy": true}, {"formula": "Sn2S3", "space_group": "Pnma", "share_of_atoms": 0.179, "formation_energy_eV_per_atom": -0.523, "structure_is_from": "the Materials Project"}, {"formula": "SnS", "space_group": "Pnma", "share_of_atoms": 0.071, "formation_energy_eV_per_atom": -0.522, "structure_is_from": "the Materials Project"}], "energy_above_that_mixture_meV_per_atom": 4}, "structure": {"cell": {"a": 6.234, "b": 6.602, "c": 9.364, "beta": 111.78}, "sites": [["Rb", "2e", 0.1626, 0.25, 0.4138], ["Sn", "2e", 0.2824, 0.25, 0.9953], ["P", "2e", 0.6937, 0.25, 0.7987], ["S", "2e", 0.8759, 0.25, 0.0362], ["S", "2e", 0.9223, 0.25, 0.6918], ["S", "4f", 0.5095, 0.4985, 0.2562]], "relaxed_in": "r²SCAN+rVV10", "before_relaxation": {"source": "a calculated one from the Alexandria database", "space_group": "P2_1/m", "cell": {"a": 6.669, "b": 6.711, "c": 9.194, "beta": 108.38}, "sites": [["Rb", "2e", 0.2197, 0.25, 0.434], ["Sn", "2e", 0.2565, 0.25, 0.9674], ["P", "2e", 0.7071, 0.25, 0.8176], ["S", "2e", 0.8869, 0.25, 0.0473], ["S", "2e", 0.8996, 0.25, 0.6825], ["S", "4f", 0.4858, 0.5045, 0.2259]]}}, "notes_on_the_results": {"notes": ["Through its 4 S, Sn shares an edge with 1 P, and corners with 2 P. Through its 4 S, P shares an edge with 1 Sn, and corners with 2 Sn. That count leaves out Rb.", "The formation energy is relative to bcc Rb, grey Sn, black P (measured enthalpies usually start from red P or else from white P, which lies higher) and orthorhombic S₈.", "The crystal lies 13 meV per atom above another structure of this formula, one built by analogy with a form of KSnPS₄, in space group P2_1/c. That structure has a formation energy of −0.762 eV per atom and 26.5 Å³ per atom, and is listed with 28 atoms in its primitive cell. On its own mesh of k-points, that structure's gap is 2.0 eV in r²SCAN+rVV10.", "No moments survive from a start with parallel spins.", "The band gap is indirect, from a point near k = (0.5, 0.28, 0) to a point near k = (0.5, 0.4, 0). At their nearest, the two edges' k-points lie 0.11 Å⁻¹ apart. The least direct gap lies at a point near k = (0.5, 0.36, −0.02). Here k is in the reciprocal axes of the conventional cell."], "on_the_method": {"known_error": "On compounds with a large volume per atom in our tests, it missed measured formation enthalpies by 0.06 eV per atom and volumes by 1.7% on average. Its competing phases and elements may have used any of our builds. Put on one zero, their energies agreed within 0.13 meV per atom in nine of ten, but about one magnetic run in fifty ended in another state."}}, "run_times": {"relaxation_and_ground_state": ["The learned potential PET-MAD, first guess at the structure, which DFT may not use (14 atoms): 20 s on 4 vCPUs (Intel Xeon).", "r²SCAN+rVV10 single point, 2 runs (14 atoms, 24 k-points): 12 s and 19 s (spin-polarised) on 4 vCPUs (Intel Xeon).", "r²SCAN+rVV10 single point (14 atoms, 120 k-points): 10 s on 16 vCPUs (Intel Xeon).", "r²SCAN+rVV10 relaxation, 2 runs (14 atoms, 24 k-points): 7 s (2 steps) and 17 s (12 steps) on 16 vCPUs (Intel Xeon).", "r²SCAN+rVV10 single point with band energies, 3 runs (14 atoms, 24 k-points): from 9 s (bands at 77 k-points) to 11 s (bands at 53 k-points) on 16 vCPUs (Intel Xeon), summing to 31 s.", "r²SCAN+rVV10+SOC single point with band energies (14 atoms, 24 k-points, bands at 16 k-points): 13 s on 16 vCPUs (Intel Xeon).", "Together these used 24 vCPU-minutes."]}}